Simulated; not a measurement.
{"formula": "Li2La2Rh4B", "space_group": "I4/mmm", "property": "Bader charges", "method": {"name": "r²SCAN, with Bader's analysis of the density", "program": "our DFT code", "known_error": "In our tests on over 100 crystals, our DFT code's and VASP's mean charges of an element differed by 0.01 e in the median, and by about 0.3 e at most, in perchlorates, where our DFT code's match a calculation with all the electrons."}, "notes": ["A Bader charge is not an oxidation state: in a salt it's usually smaller, and in an alloy it also counts how the atoms share the space.", "Our own script averages the atoms' charges, and gives any maximum of the density on a bond between two like atoms of a non-metal or metalloid to those atoms.", "Electrons between the atoms, as in an electride, count as an atom's unless the density has a maximum there."], "values": {"mean_charges_e": {"Li": 0.84, "La": 1.3, "Rh": -1.04, "B": -0.12}, "mean_basin_volumes_Å3": {"Li": 3.4, "La": 20.2, "Rh": 22.9, "B": 10.2}}, "structure": {"cell": {"a": 6.077, "c": 8.065}, "sites": [["Li", "4e", 0, 0, 0.2978], ["La", "4d", 0, 0.5, 0.25], ["Rh", "8h", 0.2421, 0.2421, 0], ["B", "2a", 0, 0, 0]], "relaxed_in": "r²SCAN", "starting_structure": "a calculated one from the Alexandria database"}, "ground_state": {"method": "r²SCAN", "program": "our DFT code", "energy_above_hull_meV_per_atom": 0, "magnetic_order": "none"}, "run_times": {"this_property": ["Our DFT code, r²SCAN single point with Bader charges (9 atoms, 600 k-points): 52 s on 4 vCPUs (Intel Xeon)."]}}